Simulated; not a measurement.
{"step": "O–H + H′₂ → O–H′ + HH′", "site": "a dangling bond on O, backed by three Hf", "place": "1.4 Å into the amorphous HfO₂ from interface 2, monolayer WS₂ over amorphous HfO₂", "stack": "amorphous HfO₂ on monolayer WS₂", "series": ["the step X–H + H′₂ → X–H′ + HH′ (X is the site's own atom), at the dangling bonds in a stack of amorphous HfO₂ on monolayer WS₂", "X–H + H′₂ → X–H′ + HH′ (X is the site's own atom), at the dangling bond that H196 leaves in a stack of amorphous HfO₂ on monolayer MoS₂, and in stacks of the same bonding, by the sheet's metal"], "model": "The clean cell has 198 atoms and is 12.7 × 11.0 Å in the plane. It repeats 6 Å of monolayer WS₂ and 13 Å of amorphous HfO₂, with no vacuum. The periodic stack alternates unstrained monolayer WS₂ with amorphous HfO₂, whose outermost O atoms are 11 Å apart, across van der Waals gaps. One S atom has a weak bond of 2.9 Å to an exposed Hf. The oxide's faces have 2.9 hydroxyl groups per nm². The oxide was melted and quenched alone, between flat walls, on the learned potential NEP89, and then annealed on the learned potential PET-MAD, while a restraint kept the film from polarising along the normal. This one was chosen from 8 that r²SCAN+rVV10 relaxed, by their energies, gaps, built-in fields and odd coordinations. It was made with Mo, of which W then replaced all. r²SCAN+rVV10 aged it by keeping whichever of 294 local disturbances lowered it without ordering the glass further, and relaxed its atoms and its period. It is one model of many possible local structures.", "method": "Plane-wave PAW DFT in our DFT code, with waves that fade out about a cutoff of 510 eV and end at 561, the one k-point (¼, ¼, ¼) and 0.01 eV of Gaussian smearing. A model of springs sketched routes for this step, with its possible partners and the sides from which they meet. A learned potential followed those, and proposed 2 routes. The meta-GGA r²SCAN took a single point at each one's top, and relaxed the ends of each, with all atoms free in a fixed lattice. It ran a climbing-image nudged elastic band of five inner images on 1 of them. The screened hybrid HSE06 then relaxed that route's ends and band again. The values in the double range-separated hybrid HISS are single points on HSE06's structures. The values in the GGA RPBE are single points on r²SCAN's structures. In this stack r²SCAN has rVV10 and HSE06 has D3(BJ), and the others have no dispersion. The periodic images of each stage's fitted dipole are removed by this study's own model of layered dielectrics. In the model that corrects for periodic images, the sheet has its bulk crystal's permittivities over one layer's spacing, and a further 0.6 Å of vacuum, with smoothed edges, parts it from the insulator on each side. That width was fitted to the far atoms' potentials in 58 charged states of such stacks with glasses, and in five with h-BN. Every functional's start, top and end were solved with a search for lower electronic states. This is one step at one site of one model, and another mechanism can be lower. The energies have no vibrations, tunnelling or temperature.", "known_errors": "Against 10 measured activation energies of H₂'s reaction with dangling bonds and of the H's loss, with zero-point terms, HSE06 was 0.35 eV off on average (16% of their size). That missed our marks, but beat predicting no change between like cases. The others' mean misses were: HISS 0.36 eV (17%), r²SCAN 0.39 eV (18%). At the Si and Ge of a channel, its barriers counted from H₂ in the gas were on average 0.33 eV too low (21%), and its energies to free an H atom 0.48 eV too high (18%). Some of the measured barriers count from H₂ dissolved in the oxide, which could move that first error by 0.1 eV (6%) either way. Those are all in Si, SiGe, SiC or SiO₂, and no other material's, passivant's or step's energy was checked. In 162 cases drawn at random, a wider search from another seed found a top over 0.1 eV lower in r²SCAN for 11, by up to 1.05 eV (65% of its barrier). In 124 cases, VASP's r²SCAN barrier on the same structures differed by 0.01 eV on average (0.9%).", "notes": ["In r²SCAN the path passes a well of at least 0.22 eV, so it is more than one step, and only one of its tops was climbed."], "conventions": "The reaction energy is the end's less the start's. Each is this route's own local minimum, with the reactants or the products side by side, and their lowest form can lie well under it. Atoms keep their numbers in the clean stack, but for added ones and the site's own H, which follow those, and z runs across the layers. Each near atom is given in one periodic image, so a bond may cross the cell's edge. An IAO charge is an atom's charge in our DFT code's intrinsic atomic orbitals.", "bonds_in_HSE06": {"broken": ["O189–H199", "H200–H201"], "formed": ["Hf49–H199", "O189–H200", "H199–H201"]}, "barrier_eV": {"HSE06": 1.01, "HISS": 1.12, "r²SCAN": 1.0, "RPBE": 0.98}, "reverse_barrier_eV": {"HSE06": 1.01, "HISS": 1.12, "r²SCAN": 1.0, "RPBE": 0.97}, "reaction_energy_eV": {"HSE06": 0.0, "HISS": 0.0, "r²SCAN": 0.0, "RPBE": 0.0}, "eV over the neutral passivated site alone and H₂ in the gas": {"start": {"HSE06": 0.22, "HISS": 0.43, "r²SCAN": 0.33, "RPBE": 0.87}, "top": {"HSE06": 1.23, "HISS": 1.55, "r²SCAN": 1.33, "RPBE": 1.84}, "end": {"HSE06": 0.22, "HISS": 0.42, "r²SCAN": 0.33, "RPBE": 0.87}}, "agreement_of_the_functionals": {"spread_of_the_barrier": "0.14 eV, or 14% of HSE06's barrier", "all_give_the_reaction_energy_one_sign": true}, "paths": {"HSE06": {"distance_along_it_angstrom": [0.0, 1.32, 2.64, 4.09, 5.94, 7.02, 8.12], "uncorrected_energy_eV": [0.0, 0.73, 1.02, 0.63, 0.02, 0.01, 0.0], "lengths_angstrom": {"Hf49–H199": [2.92, 2.43, 2.54, 2.11, 2.47, 2.6, 2.45], "O189–H199": [0.95, 1.15, 2.1, 2.25, 2.77, 2.49, 2.82], "O189–H200": [2.49, 2.03, 1.39, 0.96, 0.96, 0.96, 0.95], "H199–H201": [1.9, 2.26, 2.12, 0.79, 0.75, 0.75, 0.76], "H200–H201": [0.76, 0.75, 0.88, 1.54, 1.72, 1.92, 1.67]}}, "r²SCAN": {"distance_along_it_angstrom": [0.0, 1.09, 2.0, 3.2, 4.22, 5.36, 6.38], "uncorrected_energy_eV": [0.0, 0.37, 0.9, 0.68, 1.01, 0.2, 0.0], "lengths_angstrom": {"Hf49–H199": [2.91, 2.52, 2.49, 2.51, 2.05, 2.36, 2.39], "O189–H199": [0.96, 1.0, 1.8, 2.29, 2.26, 2.51, 2.84], "O189–H200": [2.5, 2.14, 1.88, 1.01, 0.98, 0.96, 0.96], "H199–H201": [1.92, 2.18, 2.26, 2.12, 1.08, 0.75, 0.76], "H200–H201": [0.76, 0.75, 0.76, 1.36, 1.47, 1.59, 1.69]}}}, "hydrogen's_vibrations_in_r²SCAN": {"moving_atoms_with_all_others_held": ["H199", "H200", "H201"], "harmonic_modes_per_cm": {"start": [404, 532, 570, 580, 650, 801, 896, 3716, 4137], "top": ["1068i", 759, 838, 963, 1066, 1363, 1475, 1793, 3354], "end": [400, 532, 570, 583, 653, 804, 893, 3715, 4136]}, "zero_point_energy_to_add_eV": {"barrier": {"H": -0.042, "D": -0.03}, "reverse_barrier": {"H": -0.042, "D": -0.03}, "reaction_energy": {"H": 0.0, "D": 0.0}}}, "rates": {"about": "Estimates as (kT/h) exp(−barrier/kT), with any zero-point term above, and with no entropy or tunnelling. They are for atoms that already lie as at that end, so the supply of a reactant isn't in them. A barrier under 0.15 eV has none, nor has a path with no top between its ends, or an end that is held or that lies over a dip. The isotope ratio is from the harmonic partition functions of the modes above. An error of 0.1 eV is a factor of 18 at 125 °C, and of 6 at 400 °C.", "forward at 125 °C": {"log10_per_second": {"HSE06": 0.7, "HISS": -0.7, "r²SCAN": 0.8, "RPBE": 1.0}, "spread_in_decades": 1.7, "rate_over_that_with_D_for_every_moving_H": 2.4}, "forward at 400 °C": {"log10_per_second": {"HSE06": 5.9, "HISS": 5.1, "r²SCAN": 6.0, "RPBE": 6.1}, "spread_in_decades": 1.0, "rate_over_that_with_D_for_every_moving_H": 2.2}, "reverse at 125 °C": {"log10_per_second": {"HSE06": 0.7, "HISS": -0.7, "r²SCAN": 0.8, "RPBE": 1.2}, "spread_in_decades": 1.9, "rate_over_that_with_D_for_every_moving_H": 2.4}, "reverse at 400 °C": {"log10_per_second": {"HSE06": 5.9, "HISS": 5.1, "r²SCAN": 6.0, "RPBE": 6.2}, "spread_in_decades": 1.1, "rate_over_that_with_D_for_every_moving_H": 2.2}}, "electrons_in_HSE06": {"gap of monolayer WS₂, eV": 2.07, "start": {"iao_charges": {"H199": 0.36, "H200": -0.02, "H201": 0.06, "O189": -0.76}}, "top": {"iao_charges": {"H199": 0.39, "H200": 0.17, "H201": -0.18, "O189": -0.81}, "localised orbitals over the valence edge of monolayer WS₂": [{"eV": -1.07, "spin": "both", "filling": 1.0, "largest_shares": {"O189": 0.16, "O136": 0.07, "H201": 0.06, "W32": 0.04}}]}, "end": {"iao_charges": {"H199": 0.06, "H200": 0.36, "H201": -0.02, "O189": -0.76}}}, "ends_in_HSE06": {"start": [{"atom": "H199", "bonds_angstrom": {"O189": 0.955}}, {"atom": "H200", "bonds_angstrom": {"H201": 0.755}}, {"atom": "H201", "bonds_angstrom": {"H200": 0.755, "Hf49": 2.435}, "bond_angles_degrees": [87.4]}, {"atom": "O189", "bonds_angstrom": {"H199": 0.955, "Hf81": 2.133, "Hf82": 2.166}, "bond_angles_degrees": [89.5, 115.6, 124.1]}], "end": [{"atom": "H199", "bonds_angstrom": {"H201": 0.755, "Hf49": 2.445}, "bond_angles_degrees": [87.6]}, {"atom": "H200", "bonds_angstrom": {"O189": 0.955}}, {"atom": "H201", "bonds_angstrom": {"H199": 0.755}}, {"atom": "O189", "bonds_angstrom": {"H200": 0.955, "Hf81": 2.134, "Hf82": 2.164}, "bond_angles_degrees": [89.5, 115.5, 124.1]}]}, "near_atoms_in_HSE06_angstrom": {"start": {"H201": [-0.44, 0.29, 0.29], "H200": [-0.03, -0.33, 0.16], "H195": [-1.45, -1.75, 0.76], "H199": [1.45, 0.45, 0.26], "Hf49": [-0.25, 0.75, -2.1], "O189": [2.36, 0.35, 0.0], "O109": [-1.71, 1.53, -0.54], "O96": [0.66, -1.17, -2.05], "O131": [0.91, 2.16, -1.28], "O101": [-1.56, -2.24, -0.06], "S37": [0.31, -1.44, 2.59], "H197": [-1.58, 2.49, -0.4], "O152": [-2.0, -0.38, -2.23], "S40": [-1.29, 1.32, 2.6], "O97": [1.98, -2.57, -0.4], "Hf78": [0.02, -3.14, -1.26], "S47": [1.87, 1.34, 2.61], "Hf81": [3.05, -1.07, -1.44], "Hf82": [3.16, 1.95, -1.23], "O142": [2.85, 0.5, -2.7], "H198": [2.37, -3.33, 0.03], "S44": [3.48, -1.44, 2.56], "O136": [4.61, 0.3, -0.76]}, "top, those over 0.1 Å from the start": {"H201": [0.0, 0.0, 0.0], "H200": [0.87, 0.08, -0.04], "H195": [-1.38, -1.38, 0.5], "H199": [0.86, 1.93, -0.13], "Hf49": [-0.29, 0.65, -1.99], "O189": [2.23, 0.34, -0.18], "O131": [0.82, 2.26, -1.03], "O101": [-1.57, -2.13, -0.07], "Hf82": [3.26, 1.84, -1.21]}, "end, those over 0.1 Å from the start": {"H201": [-0.01, -0.32, 0.18], "H200": [1.47, 0.46, 0.26], "H199": [-0.42, 0.29, 0.3]}}, "run_times": ["r²SCAN relaxation in our DFT code (198 atoms): 143 s on 16 vCPUs (AMD EPYC).", "r²SCAN single point with a search for lower states in our DFT code, 4 runs (198 to 200 atoms): 217 to 731 s each on 16 vCPUs (AMD EPYC, AMD EPYC 9755, Intel Xeon).", "sketches of the reaction's routes from a model of springs: 3 s on 2 vCPUs (Intel Xeon).", "searches for saddles and their ends with a learned potential, and not DFT (200 atoms): 73 s on one shared H100.", "r²SCAN single point in our DFT code, 2 runs (200 atoms): 49 to 52 s each on 16 vCPUs (AMD EPYC).", "r²SCAN relaxation of a reaction's end in our DFT code, 4 runs (200 atoms): 203 to 320 s each on 16 vCPUs (Intel Xeon, Intel Xeon 6975P-C).", "r²SCAN elastic band in our DFT code (200 atoms): 2,290 s on 16 vCPUs (Intel Xeon).", "HSE06 relaxation in our DFT code (198 atoms): 1,190 s on 16 vCPUs (AMD EPYC).", "HSE06 single point with a search for lower states in our DFT code (198 atoms): 57 s on one H200.", "HSE06 relaxation of a reaction's end in our DFT code, 2 runs (200 atoms): 1,331 to 2,385 s each on 16 vCPUs (AMD EPYC 9755, Intel Xeon).", "HSE06 elastic band in our DFT code (200 atoms): 4,748 s on 32 vCPUs (Intel Xeon).", "HSE06 single point with a search for lower states in our DFT code, 3 runs (200 atoms): 55 to 56 s each on one H100.", "HISS single point with a search for lower states in our DFT code, 4 runs (198 to 200 atoms): 73 to 91 s each on one H100.", "RPBE single point with a search for lower states in our DFT code, 4 runs (198 to 200 atoms): 126 to 473 s each on 16 vCPUs (AMD EPYC, Intel Xeon).", "r²SCAN displacements of hydrogen in our DFT code, 3 runs (200 atoms): 839 to 1,404 s each on 16 vCPUs (Intel Xeon)."]}